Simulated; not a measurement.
{"formula": "SrHfS3", "space_group": "Pnma", "property": "point defect", "of": {"defect": "interstitial H"}, "method": {"name": "r²SCAN supercell at one k-point, searched from several starting structures in PBEsol, corrected for its size, and set against HSE06's band edges", "program": "VASP 6.6.1, with our DFT code for the band edges and the permittivity, and pydefect 0.10.1 for the correction", "known_error": "Hydrogen's levels were 0.07 eV from measured ones on average in eight semiconductors; formation energies were 0.5 eV off for Schottky and Frenkel pairs, nearly all in halides, and a like calculation of neutral oxygen vacancies was 0.8 eV off."}, "notes": ["Charges from +1 to −1 were calculated, in a supercell of 60 atoms whose images lie 9.8 Å apart. There, at one mean-value k-point, away from Γ, VASP relaxed twelve defect structures with PBEsol, and then, with r²SCAN, the best at each charge that the defect held. A relaxation stops, often at its first step in the second functional, once it is predicted to gain under 4 meV more in the first or 8 meV in the second, and that gain is counted. One that runs out of steps may have up to 50 meV left. The size correction (after Kumagai and Oba) uses a static permittivity of 36 to 40 by axis.", "Only its likeliest places were calculated, so a lower one may have been missed. Only the nearest neighbours are listed, so longer bonds may be left out.", "The remaining notes are on the crystal's structure and ground state.", "The gap in r²SCAN is typically 20 to 30% too narrow, by our tests.", "With spin–orbit coupling a gap in r²SCAN is usually too narrow, so it needn't be nearer the real one than the gap without."], "caution": "The crystal's structure or ground state is in some doubt; see the notes after the results.", "structure": {"cell": {"a": 7.088, "b": 9.746, "c": 6.741}, "sites": [["Sr", "4c", 0.0768, 0.25, 0.4768], ["Hf", "4a", 0, 0, 0], ["S", "4c", 0.4823, 0.25, 0.5941], ["S", "8d", 0.1981, 0.548, 0.694]], "relaxed_in": "r²SCAN", "starting_structure": "a calculated one from the Materials Project"}, "values": {"host_band_gap_eV": 2.32, "stable_charges": [1, -1], "transition_levels": [{"charges": "+1/-1", "above_valence_band_eV": 2.15, "below_conduction_band_eV": 0.17}], "formation_energy_with_fermi_level_at_valence_band_top_eV": {"+1": -0.28, "-1": 4.03}, "formation_energy_with_fermi_level_in_mid_gap_eV": 0.88, "growth_for_these_energies": {"favours_the_defect": "most", "chemical_potentials_from_elements_at_0_K_eV": {"H": -0.71}, "in_equilibrium_with": ["H₂ gas at 1000 K and 1 bar"]}}, "ground_state": {"method": "r²SCAN", "program": "our DFT code", "energy_above_hull_meV_per_atom": 7, "magnetic_order": "none"}, "notes_on_the_results": {"notes": ["Aligned by the mean electrostatic potential, HSE06's valence-band top lies 0.35 eV below r²SCAN's, and its conduction-band bottom 0.14 eV above r²SCAN's, whose gap is 1.83 eV with the supercell's settings. These values leave out spin–orbit coupling, which narrows the ground state's gap by 0.11 eV. Unless it is said below, a deep level stays put while those edges move, so its depth changes by that edge's shift.", "The level (+1/−1) takes more than one electron at once (negative U), and there the charge 0 lies 0.17 eV higher by a hydrogen-like estimate.", "At a charge of +1, it has 1 S at 1.35 Å. At a charge of −1, it has 1 Hf at 1.80 Å and 1 Sr at 2.23 Å.", "H₂ is taken as no richer than at 1000 K and 1 bar, and all else is at 0 K. Steam and hydrogen's other gaseous compounds are counted only as solids at 0 K, so in a crystal that hydrogen reduces easily the true formation energy is higher. With the Fermi level less than 0.28 eV above the valence-band top its energy is below zero, so it would form until it had pushed the Fermi level back.", "The remaining notes are on the crystal's structure and ground state.", "The crystal lies 7 meV per atom above another structure of this formula, one from OQMD in space group Pnma too but with its atoms arranged differently."]}, "run_times": {"this_property": ["Our DFT code, r²SCAN single point (20 atoms, 24 k-points): 33 s on 4 vCPUs (AMD EPYC).", "Our DFT code, HSE06 single point with band energies (20 atoms, 24 k-points, bands at 5 k-points): 4.3 min on 16 vCPUs (AMD EPYC).", "Our DFT code, r²SCAN single point with band energies (20 atoms, 54 k-points, bands at 4 k-points): 37 s on 4 vCPUs (AMD EPYC).", "Our DFT code, r²SCAN DFPT Γ-point phonons, permittivity and Born charges with their ground state (20 atoms, 36 k-points, further k-points of its own for the field's response): 3.1 min on 16 vCPUs (AMD EPYC).", "pydefect, finite-size charge corrections, 12 runs: 2 to 3 s each on 4 vCPUs (AMD EPYC), summing to 25 s.", "Its runs, timed or not, include those on the perfect crystal, and any on an element, but not those behind its hull of competing phases."]}}